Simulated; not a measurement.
{"formula": "Sr3NiRhO6", "space_group": "R-3c", "property": "band gap", "method": {"name": "HSE06, without phonons or spin–orbit coupling", "program": "dft", "known_error": "In our tests on 44 magnetic insulators of 3d metals, HSE06 missed the measured gap, mostly an edge of absorption, by 0.7 eV on average, and was usually too wide."}, "notes": ["The least direct gap is taken within one spin.", "HSE06's band edges were sought on its k-mesh, at points where the ground state's bands lie at or near their edges, and where its own levels pointed to a narrower gap. So a place that symmetry doesn't fix is usually taken from those bands, and is only rough.", "An atomic sphere holds only a third to three quarters of a 4d or 5d ion's spin.", "Coordinates of k are in the reciprocal axes of the conventional cell.", "The remaining notes are on the crystal's structure and ground state.", "r²SCAN+U can choose the wrong magnetic order, or give one to a crystal that really has none."], "caution": "Some of these results are doubtful; see the notes after them.", "structure": {"cell": {"a": 9.593, "c": 11.057}, "sites": [["Sr", "18e", 0.3657, 0, 0.25], ["Ni", "6a", 0, 0, 0.25], ["Rh", "6b", 0, 0, 0], ["O", "36f", 0.0259, 0.174, 0.3863]], "relaxed_in": "r²SCAN+U (U = 2.4 eV on Ni)", "starting_structure": "a calculated one from the Materials Project"}, "values": {"band_gap_eV": 1.43, "gap_type": "indirect", "valence_top_at": "near k = (0.44, 0.56, 0.06)", "conduction_bottom_at": "near k = (0.6, 0, 0)", "least_direct_gap_eV": 1.53, "least_direct_gap_at": "near k = (0.44, 0.56, 0.06)", "sizes_of_the_largest_moments_within_atomic_spheres_μB": {"Ni": 1.69, "Rh": 0.57}}, "ground_state": {"method": "r²SCAN+U", "program": "dft", "energy_above_hull_meV_per_atom": 3, "band_gap_eV": 0.08, "magnetic_order": "ferrimagnetic"}, "notes_on_the_results": {"notes": ["Both edges belong to the majority spin.", "HSE06 can hold up moments and open a false gap in a compound of a 4d or 5d metal that is really a metal, as many ruthenates and molybdates are.", "The remaining notes are on the crystal's structure and ground state.", "A distortion to a lower symmetry strains the crystal by up to 0.8% and shifts atoms by up to 0.04 Å, which is averaged out in the structure that is given.", "The ground state leaves out spin–orbit coupling, which is strong on Rh, and can change or remove the moments, and with them the order and any gap."]}, "run_times": {"this_property": ["HSE06 single point with band energies, 2 runs (22 atoms, 30 k-points, spin-polarised): 98 s (bands at 9 k-points) and 1.9 min (bands at 7 k-points) on 16 vCPUs (AMD EPYC)."]}}